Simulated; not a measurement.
{"formula": "LaS", "space_group": "Fm-3m", "property": "the elastic constants, and the bulk, shear and Young's moduli", "method": {"name": "small strains, starting from the crystal as relaxed in RPBE", "program": "our DFT code", "run_in": "RPBE", "as_run": ["Our DFT code strained the relaxed crystal, in RPBE."], "in_general": "The cell is strained slightly along each independent direction, its atoms are relaxed, and the elastic constants are read from the stresses, in the ground state's own method and magnetic order. The moduli are Hill's means for a dense polycrystal at 0 K. They say how a perfect crystal gives at first, and nothing of when it yields or breaks. Our DFT code, VASP or ABINIT gives the forces and stresses, and our own scripts fit the constants to them. Outside our DFT code they also relax the atoms, and they correct VASP's stress for its cutoff."}, "notes": ["Our DFT code strained the relaxed crystal, in RPBE."], "caution": "Some of these results are doubtful; see the notes after them.", "structure": {"cell": {"a": 5.929}, "sites": [["La", "4a", 0, 0, 0], ["S", "4b", 0.5, 0.5, 0.5]], "relaxed_in": "RPBE", "starting_structure": "a measured one from the Crystallography Open Database"}, "values": {"bulk_modulus_in_GPa": 74, "shear_modulus_in_GPa": 38, "Young's_modulus_in_GPa": 97}, "notes_on_the_results": {"notes": ["Elastic constants in GPa (atoms relaxed under strains of about 2%): C₁₁ = 173, C₁₂ = 24.5, C₄₄ = 23.0.", "A polycrystal, by Hill's mean: bulk modulus 74.2 GPa, shear modulus 37.7 GPa, Young's modulus 96.7 GPa, Poisson's ratio 0.28. The crystal is so anisotropic that the mean is only a rough guide, since Reuss's and Voigt's bounds put the shear modulus between 31.8 and 43.6 GPa."]}, "run_times": {"this_calculation": ["Our DFT code, RPBE relaxation in a fixed cell for the elastic constants, 2 runs (2 atoms, 20×20×20 k-mesh, 1 step): 5 to 9 s each on 16 vCPUs (Intel Xeon)."]}}